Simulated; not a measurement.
{"formula": "Li4Ce3Se8", "space_group": "R-3m", "property": "effective masses", "method": {"name": "r²SCAN+rVV10 without spin–orbit coupling or phonons, as the bare bands' conductivity masses, averaged over each edge's carriers at 300 K", "program": "The DFT code and BoltzTraP2 26.3.1"}, "notes": ["A carrier's mass is the harmonic mean over directions.", "The distance to the next band is the least at one k-point, among the states within 0.1 eV of the edge.", "A density-of-states mass gives the effective density of states at 300 K, and can lie under the conductivity mass where a band isn't parabolic.", "Values are capped at 50 mₑ. A heavier mass is only rough, and the interpolation's noise can make it far too light.", "Coordinates of k are in the reciprocal axes of the conventional cell.", "The remaining notes are on the crystal's structure and ground state.", "r²SCAN leaves the 4f electron of trivalent Ce at the Fermi level, which can make an insulator a metal. A partly filled 4f shell has several states in r²SCAN, and a calculation can end in one that is up to 0.1 eV per atom above the lowest."], "caution": "Some of these results are doubtful; see the notes after them.", "values": {"electron_mass_mₑ": 46, "electron_masses_by_direction_mₑ": {"in the ab plane": 31, "along c": "over 50"}, "electron_density_of_states_mass_mₑ": 19, "effective_density_of_conduction_states_at_300_K_per_cm3": 2.1e+21, "conduction_bottom_at": "zone-boundary point k = (0, 0, 1.5)", "distance_to_the_next_conduction_band_eV": 0.01, "hole_mass_mₑ": 1.2, "hole_masses_by_direction_mₑ": {"in the ab plane": 1.1, "along c": 1.2}, "hole_density_of_states_mass_mₑ": 2.8, "effective_density_of_valence_states_at_300_K_per_cm3": 1.2e+20, "valence_top_at": "zone-boundary point k = (0, 0.5, 1)", "distance_to_the_next_valence_band_eV": 0.12}, "structure": {"cell": {"a": 8.235, "c": 20.144}, "sites": [["Li", "3a", 0, 0, 0], ["Li", "3b", 0, 0, 0.5], ["Li", "6c", 0, 0, 0.3666], ["Ce", "9d", 0.5, 0, 0.5], ["Se", "6c", 0, 0, 0.2441], ["Se", "18h", 0.1642, 0.8358, 0.0881]], "relaxed_in": "r²SCAN+rVV10", "starting_structure": "a calculated one from the Alexandria database"}, "ground_state": {"method": "r²SCAN+rVV10", "program": "dft", "energy_above_hull_meV_per_atom": 124, "magnetic_order": "none"}, "notes_on_the_results": {"notes": ["Electrons, whose edge lies at the zone-boundary point k = (0, 0, 1.5): 30.8 mₑ in the ab plane and 4400 along c, with a harmonic mean of 46.0. Their density-of-states mass, with all bands and valleys, is 19.4 mₑ. At the edge's own wavevector, the next band lies 0.09 eV higher. Among the states within 0.1 eV of the edge, that vertical distance falls to about 0.01 eV.", "The gap of these bands, 0.92 eV, is well under HSE06's with spin–orbit coupling, 1.63, so their edges may be other states than the real ones, or have other shapes.", "The conduction band may be cerium's 4f, which r²SCAN misplaces.", "The remaining notes are on the crystal's structure and ground state.", "At its size, the gap in r²SCAN+rVV10 is typically 20 to 40% too narrow, by our tests, and can be under half the real one.", "Its Ce comes out tetravalent, with no moment, which is doubtful in a compound without N, O, F or Cl: in our tests Ce was trivalent in all 30 such compounds that had a gap and a measured structure, though most of their formulas ask for that. So the real crystal, if it exists, may have moments on Ce, and then a narrower gap or none, whatever the method's usual error."], "on_the_method": {"known_error": "We have no test on bands as narrow as its electrons', whose masses depend strongly on the functional, and whose real carriers often hop as small polarons."}}, "run_times": {"this_property": ["r²SCAN+rVV10 single point with band energies, 5 runs (15 atoms, 4×4×4 k-mesh): from 5 s (bands at 19 k-points) to 38 s (bands at 320 k-points) on 16 vCPUs, summing to 1.8 min.", "BoltzTraP2, band interpolation and Boltzmann transport (15 atoms, 23 bands, 379 irreducible k-points): 7 s on 4 vCPUs (AMD EPYC).", "Together these used 28 vCPU-minutes."]}}